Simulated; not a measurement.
{"formula": "Sr3PdAs4", "space_group": "Immm", "property": "orbital make-up of the electronic states", "method": {"name": "r²SCAN+rVV10, with Löwdin's projections of the states", "program": "our DFT code", "known_error": "In our tests on 61 crystals, our DFT code and VASP agreed within 0.05 eV on a centre and 1 point on a share nine times in ten, but another choice of orbitals often changes a share by 10 to 60% of itself, and typically moves a centre by 0.1 eV, or by 0.3 for an early metal's d and 0.7 for a metal's p."}, "notes": ["Our DFT code projects the states on free atoms' orbitals, made orthogonal by Löwdin's method, and our own script averages over energy, so counts and shares are approximate.", "A shell's centre is the mean energy of the middle 80% of its filled states, over all its element's atoms, and its marks are the means around their 10% and 90% points. Its count includes its share of the bonds, so a formally empty shell has one too.", "Energies are from the Fermi level, and states are counted down to −12 eV, or −17 for As 4s and As 4p. A shell may have gaps between its marks, so its centre is a mean and needn't be a level. Weight in a distant band can pull a mark far out, and the centre too.", "Densities of states are of both spins, and are converged to about 5%, except beside narrow peaks and in dips. Those at the Fermi level are averaged over about 0.1 eV, so beside a steep edge they take in its tail.", "The rest of the states lies in shells that aren't named, such as most elements' outer s, or in no orbital, as between the atoms. Most metals' empty p shells aren't projected on, so their neighbours' counts and shares take in part of that weight.", "The empty d shell of Sr is projected on for the shares, and not for the counts.", "The d shell of Sr is wide enough to take in part of the neighbours' states, so its weight at the Fermi level can be too high."], "structure": {"cell": {"a": 4.752, "b": 5.812, "c": 15.572}, "sites": [["Sr", "2a", 0, 0, 0], ["Sr", "4j", 0.5, 0, 0.3089], ["Pd", "2c", 0.5, 0.5, 0], ["As", "8l", 0, 0.2859, 0.3801]], "relaxed_in": "r²SCAN+rVV10", "starting_structure": "a calculated one from the Alexandria database"}, "values": {"filled_shells": {"Pd 4d": {"electrons_per_atom": 9.2, "centre_eV": -3.31, "lower_mark_eV": -4.8, "upper_mark_eV": -1.8}, "As 4s": {"electrons_per_atom": 1.7, "centre_eV": -10.86, "lower_mark_eV": -12.3, "upper_mark_eV": -7.4}, "As 4p": {"electrons_per_atom": 4.2, "centre_eV": -2.72, "lower_mark_eV": -5.4, "upper_mark_eV": -0.8}}, "states_at_the_fermi_level_per_eV_per_atom": 0.19, "mean_states_per_eV_per_atom_in_ranges_from_the_fermi_level": {"−1.5 to 0 eV": 0.37, "−0.3 to 0 eV": 0.27, "0 to 0.3 eV": 0.21, "0 to 1.5 eV": 0.32}, "shares_at_the_fermi_level_percent": {"As 4p": 58, "Sr 4d": 17, "Pd 4d": 15, "As 4s": 5, "the rest": 4}, "states_at_the_fermi_level_per_eV_per_atom_of_its_element": {"Sr 4d": 0.09, "Pd 4d": 0.24, "As 4s": 0.02, "As 4p": 0.22}}, "ground_state": {"method": "r²SCAN+rVV10", "program": "our DFT code", "energy_above_hull_meV_per_atom": 50, "magnetic_order": "none"}, "notes_on_the_results": {"notes": ["Within 1.5 eV of the Fermi level the density of states, per eV and atom and averaged over about 0.1 eV, is highest (0.52) at −0.95 eV. Within 1.5 eV of the Fermi level it is lowest (0.19) at +0.05 eV."]}, "run_times": {"this_property": ["Our DFT code, r²SCAN+rVV10 single point with density of states, 2 runs (8 atoms, 8×8×8 k-mesh, 15×15×15 k-mesh for the density of states): 46 to 47 s each on 16 vCPUs (AMD EPYC).", "Of these, the runs added for the analysis of the shells (methods run: r²SCAN+rVV10) used 13 vCPU-minutes.", "Of these, the runs added for the analysis of the Fermi level (methods run: r²SCAN+rVV10) used 12 vCPU-minutes.", "A calculation may also rest on runs that weren't added for it."]}}